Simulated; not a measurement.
{"formula": "LaMnO4", "space_group": "I4_1/amd", "property": "band gap", "method": {"name": "HSE06, without phonons or spin–orbit coupling", "program": "dft", "known_error": "In our tests on 44 magnetic insulators of 3d metals, HSE06 missed the measured gap, mostly an edge of absorption, by 0.7 eV on average, and was usually too wide."}, "notes": ["HSE06's band edges were sought on its k-mesh, at points where the ground state's bands lie at or near their edges, and where its own levels pointed to a narrower gap. So a place that symmetry doesn't fix is usually taken from those bands, and is only rough.", "Excitations within a partly filled d shell can absorb light far below this gap.", "Coordinates of k are in the reciprocal axes of the conventional cell.", "The remaining notes are on the crystal's structure and ground state.", "r²SCAN+U can choose the wrong magnetic order, or give one to a crystal that really has none."], "structure": {"origin_choice": 2, "cell": {"a": 7.43, "c": 6.487}, "sites": [["La", "4a", 0, 0.75, 0.125], ["Mn", "4b", 0, 0.25, 0.375], ["O", "16h", 0, 0.0747, 0.2089]], "relaxed_in": "r²SCAN+U (U = 1.7 eV on Mn)", "starting_structure": "a guess, made by putting other elements into another crystal's structure, and relaxing or resizing it with learned potentials"}, "values": {"band_gap_eV": 3.1, "gap_type": "indirect", "valence_top_at": "zone-boundary point k = (0.5, 0.5, 0.5)", "conduction_bottom_at": "near k = (0, 0, 0.59)", "least_direct_gap_eV": 3.22, "least_direct_gap_at": "near k = (0.32, 0.32, 0.52)", "sizes_of_the_largest_moments_within_atomic_spheres_μB": {"Mn": 1.54}}, "ground_state": {"method": "r²SCAN+U", "program": "dft", "energy_above_hull_meV_per_atom": 77, "band_gap_eV": 1.72, "magnetic_order": "antiferromagnetic"}, "notes_on_the_results": {"notes": ["The remaining notes are on the crystal's structure and ground state.", "Another structure of this formula, one built by analogy with a form of LaCrO₄, in space group P2_1/c, lies 16 meV per atom below the crystal."]}, "run_times": {"this_property": ["HSE06 single point with band energies (12 atoms, 45 k-points, bands at 6 k-points, spin-polarised): 40 s on 16 vCPUs (AMD EPYC)."]}}